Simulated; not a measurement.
{"formula": "BaZnTi2O6", "space_group": "C2/c", "property": "band gap", "method": {"name": "HSE06, without phonons or spin–orbit coupling, but for the values that name the coupling", "program": "dft"}, "notes": ["Coordinates of k are in the reciprocal axes of the conventional cell."], "values": {"band_gap_eV": 4.88, "gap_type": "indirect, but nearly direct", "valence_top_at": "zone-boundary point k = (0, 1, 0)", "conduction_bottom_at": "Γ", "least_direct_gap_eV": 4.9, "least_direct_gap_at": "zone-boundary point k = (0, 1, 0)", "band_gap_with_spin_orbit_eV": 4.88}, "structure": {"cell": {"a": 9.165, "b": 11.567, "c": 6.374, "beta": 114.13}, "sites": [["Ba", "4e", 0, 0.1096, 0.25], ["Zn", "4e", 0, 0.7934, 0.25], ["Ti", "8f", 0.1414, 0.4229, 0.1614], ["O", "8f", 0.0849, 0.2821, 0.0435], ["O", "8f", 0.12, 0.4609, 0.4462], ["O", "8f", 0.1427, 0.0881, 0.7056]], "relaxed_in": "r²SCAN", "starting_structure": "a calculated one from the Alexandria database"}, "ground_state": {"method": "r²SCAN", "program": "dft", "energy_above_hull_meV_per_atom": 78, "band_gap_eV": 3.62, "magnetic_order": "none"}, "notes_on_the_results": {"notes": ["Spin–orbit coupling doesn't change the gap in r²SCAN on this structure, and so is taken not to change HSE06's."], "on_the_method": {"known_error": "In our tests on 35 oxides of early transition metals to which it gave over 4 eV, HSE06's gap was always wider than the measured one, mostly an edge of absorption, by 1.0 eV on average."}}, "run_times": {"this_property": ["HSE06 single point with band energies (20 atoms, 3×3×3 k-mesh, bands at 7 k-points): 37 s on 16 vCPUs (AMD EPYC).", "r²SCAN+SOC single point with band energies (20 atoms, 36 k-points, with a search for the band edges over many further k-points): 26 s on 16 vCPUs (AMD EPYC).", "Together these used 17 vCPU-minutes.", "Of these, the runs added for a study of the band edges with spin–orbit coupling (methods run: r²SCAN+SOC) used 6.9 vCPU-minutes.", "A calculation may also rest on runs that weren't added for it."]}}